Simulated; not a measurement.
{"formula": "RbCeHgTe3", "space_group": "Cmcm", "property": "relaxed structure and formation energy", "method": {"name": "r²SCAN+rVV10", "program": "dft"}, "notes": ["A learned potential took the relaxation's first steps, and DFT finished it. No distortion of lower symmetry was looked for, except any that an order of spins or orbitals brings, so the crystal may be unstable against one.", "The values with spin–orbit coupling rest on a further run, with no atom moved and the spins started along c. All the others leave it out.", "The hull is built from a list of measured and predicted phases of these elements, in the same method. Most of those were relaxed by a learned potential and then loosely by DFT, which in a few left the potential's cell as it was.", "A label such as Te1 counts that element's sites, in the structure's order.", "Our list of phases has no other structure of this formula, so none was compared.", "r²SCAN leaves the 4f electron of trivalent Ce at the Fermi level, which can make an insulator a metal. A partly filled 4f shell has several states in r²SCAN, and a calculation can end in one that is up to 0.1 eV per atom above the lowest.", "Its gap is called direct or indirect in the zone of the magnetic cell, which is twice as large as the crystal's primitive cell and folds its bands.", "Beside the open 4f shell of trivalent Ce, Eu or Yb, the gap in r²SCAN+rVV10 usually opens at the 4f levels, and was 4 to 8 times too narrow in our tests on five oxides.", "r²SCAN+rVV10 can choose the wrong magnetic order, or give one to a crystal that really has none.", "The moment on Ce is the spin alone, without the orbital moment, which opposes the spin and is usually larger."], "values": {"formation_energy_eV_per_atom": -1.185, "energy_above_hull_meV_per_atom": 0, "cohesive_energy_eV_per_atom": 3.42, "band_gap_eV": 0.8, "gap_is_direct": true, "least_direct_gap_eV": 0.8, "density_g_per_cm3": 6.14, "volume_Å3_per_atom": 36.49, "magnetic_order": "antiferromagnetic", "kind_of_order_is_decided_in_this_method": true, "net_moment_μB_per_formula_unit": 0.0, "formation_energy_with_spin_orbit_eV_per_atom": -1.189, "band_gap_with_spin_orbit_eV": 0.75, "dimensions_of_bonding": 3, "is_polar": false, "nearest_neighbours_Å": {"Hg–Te": 2.8, "Ce–Te": 3.21, "Rb–Te": 3.66}, "neighbours": {"Rb": "8 Te (2 at 3.66, 4 at 3.75 and 2 at 4.08 Å) and 2 Hg at 4.02 Å", "Ce": "6 Te at 3.21 Å [CeTe₆ octahedron, angles 87 to 93°]", "Hg": "4 Te (2 at 2.80 and 2 at 2.92 Å) [HgTe₄ tetrahedron, angles 104 to 115°]", "Te1": "2 Hg at 2.92 Å (104° apart), 2 Ce at 3.21 Å and 2 Rb at 3.66 Å", "Te2": "1 Hg at 2.80 Å, 2 Ce at 3.21 Å and 3 Rb (2 at 3.75 and 1 at 4.08 Å)"}, "shortest_distances_of_other_pairs_Å": {"Ce–Hg": 3.83}, "lowest_mixture_of_other_formulas": [{"formula": "RbCeTe2", "space_group": "R-3m", "share_of_atoms": 0.667, "formation_energy_eV_per_atom": -1.664, "structure_is_from": "the Materials Project"}, {"formula": "HgTe", "space_group": "F-43m", "share_of_atoms": 0.333, "formation_energy_eV_per_atom": -0.161, "structure_is_from": "the Materials Project"}], "energy_above_that_mixture_meV_per_atom": -22}, "structure": {"cell": {"a": 4.592, "b": 15.905, "c": 11.989}, "sites": [["Rb", "4c", 0, 0.2479, 0.25], ["Ce", "4a", 0, 0, 0], ["Hg", "4c", 0, 0.5405, 0.25], ["Te", "4c", 0, 0.9271, 0.25], ["Te", "8f", 0, 0.3646, 0.5532]], "relaxed_in": "r²SCAN+rVV10", "before_relaxation": {"source": "a calculated one from the Open Quantum Materials Database", "space_group": "Cmcm", "cell": {"a": 4.61, "b": 16.463, "c": 12.087}, "sites": [["Rb", "4c", 0, 0.2471, 0.25], ["Ce", "4a", 0, 0, 0], ["Hg", "4c", 0, 0.5385, 0.25], ["Te", "4c", 0, 0.9261, 0.25], ["Te", "8f", 0, 0.3666, 0.554]]}}, "notes_on_the_results": {"notes": ["Through its 6 Te, Ce shares edges with 2 Ce and 4 Hg, and corners with 2 Ce (Ce–Te–Ce 138°). Through its 4 Te, Hg shares edges with 4 Ce, and corners with 2 Hg (Hg–Te–Hg 104°). That count leaves out Rb.", "The formation energy is relative to bcc Rb, fcc Ce, solid Hg and trigonal Te."], "on_the_method": {"known_error": "On compounds with a large volume per atom in our tests, it missed measured formation enthalpies by 0.06 eV per atom and volumes by 1.7% on average. Its competing phases and elements may have used any of our builds. Put on one zero, their energies agreed within 0.13 meV per atom in nine of ten, but about one magnetic run in fifty ended in another state."}}, "run_times": {"relaxation_and_ground_state": ["The learned potential PET-MAD, first guess at the structure, which DFT may not use (12 atoms): 13 s on 4 vCPUs (AMD EPYC).", "r²SCAN+rVV10 single point, 3 runs (12 atoms, spin-polarised): from 2.7 min to 8.3 min (both of those: 48 k-points, light settings) on 4 vCPUs (Intel Xeon), summing to 15 min.", "r²SCAN+rVV10 single point, 11 runs (spin-polarised): from 17 s (12 atoms, 48 k-points, light settings) to 2.4 min (48 atoms, 36 k-points, light settings) on 16 vCPUs, summing to 10 min.", "r²SCAN+rVV10 relaxation, 3 runs (spin-polarised): from 59 s (12 atoms, 96 k-points, 2 steps) to 5.5 min (24 atoms, 48 k-points, 2 steps) on 16 vCPUs (AMD EPYC), summing to 9.2 min.", "r²SCAN+rVV10 single point (12 atoms, 48 k-points, light settings): 26 s on 4 vCPUs (Intel Xeon).", "r²SCAN+rVV10 single point with band energies, 3 runs (24 atoms, spin-polarised): from 4.0 min (20 k-points, bands at 11 k-points) to 6.1 min (48 k-points, bands at 16 k-points) on 16 vCPUs, summing to 15 min.", "r²SCAN+rVV10+SOC single point with band energies (24 atoms, 20 k-points, bands at 11 k-points): 1.7 min on 16 vCPUs (AMD EPYC).", "Together these used 11 vCPU-hours."]}}